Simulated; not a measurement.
{"material": "R-3c InF₃(0001) on Pnma YAlO₃(110)", "family": "junctions of semiconductors and insulators", "design": {"substrate": "YAlO3", "film": "InF3", "fit": 1}, "method": "One abrupt interface between two stoichiometric slabs in vacuum, at 0 K, with the film strained to the substrate. Indices are on the axes of each space group's standard setting. Each crystal was relaxed beforehand in r²SCAN+rVV10 in VASP. The learned potential PET-MAD ranked its faces and endings, and with D3 chose the arrangement, and but for magnetic metals and some other magnets set the film's thinning and inner displacements and each slab's far face, which DFT holds as they are. r²SCAN+rVV10 in our DFT code (PAW, 480 eV, dipole correction) relaxed up to 6 Å on each side of the interface, and the same atoms of each slab alone, for up to three pairs of endings. The values are those of the pair with the highest work of separation less the cost of its two cuts, which is the potential's less what the bare slabs gain in DFT. Band edges are those of the unstrained bulk crystals in HSE06, plus any spin–orbit shift from r²SCAN in VASP, lined up by the atoms' potentials in each slab's middle, and followed to the interface along any field there.", "check_against_measurements": {"summary": "The valence offsets were compared with published measurements on 103 pairs, whatever face was measured, and the conduction offsets on 40, many of them derived from measured gaps. They were 0.91 and 0.93 eV off (root mean square). Half of the valence offsets were within 0.38 eV, but 19 missed by over 1 eV, and the worst by 3.9 eV. Sorted afterwards, those with a face that is said to be made neutral by a partly filled plane, or with a warning of a field, did no better than predicting no change, and those with a gap of over 6 eV were about 1.2 eV off. The work and the dipole are unchecked. About a fifth of the library was added after this comparison: most of its magnets, ordered alloys and semimetals, every crystal of over 24 atoms, and those with Pr, Nd or a noble gas.", "properties": {"valence offset": {"bar": "missed, with a mean error in a change of 0.92 eV, against a bar of 0.35 and 1.76 for predicting no change", "least_change_taken_as_resolved": "0.95 eV"}, "conduction offset": {"bar": "missed, with a mean error in a change of 0.70 eV, against a bar of 0.35 and 1.42 for predicting no change", "least_change_taken_as_resolved": "0.95 eV"}}}, "known_limit": "Our DFT code often warns that a k-mesh, which is shifted off Γ, lacks the crystal's symmetry. For 107 bulk crystals with that warning, the HSE06 gaps were within 0.1 eV of VASP's. Its effect on the slabs is untested.", "warnings": ["Nothing tests how far the two crystals would react in time, or whether this interface could be grown. Other faces, endings or oxygen contents can give very different values."], "caution": "Some of these results are doubtful; see the notes after them.", "substrate": {"formula": "YAlO3", "space_group": "Pnma", "lattice_lengths_A": [5.308, 7.359, 5.168], "face": "(110)", "cells_in_the_ending": 1, "outer_planes_before_relaxing": "O₂, YO at 0.4 Å, Al₂ at 1.2 Å, YO₂ at 2.0 Å (the cut goes through a plane of YO₅, and leaves it partly filled, with O₂)", "on_the_relaxed_bare_face": "each element's outermost atom lies at a depth of 0.0 Å for O, 0.2 Å for Y and 1.1 Å for Al", "hse06_gap_eV": 7.36, "r2scan_rvv10_gap_without_spin_orbit_coupling_eV": 6.24, "spin_orbit_coupling_included": true, "bare_ionisation_energy_eV": 7.78, "bare_electron_affinity_eV": 0.42}, "film": {"formula": "InF3", "space_group": "R-3c", "lattice_lengths_A": [5.083, 5.083, 14.821], "face": "(0001)", "cells_in_the_ending": 2, "outer_planes_before_relaxing": "In, F₆ at 1.2 Å, In₂ at 2.5 Å", "on_the_relaxed_bare_face": "each element's outermost atom lies at a depth of 0.0 Å for F and 0.8 Å for In", "note": "The lattice lengths are the unstrained crystal's, and the bare levels the strained film's.", "hse06_gap_eV": 6.44, "r2scan_rvv10_gap_without_spin_orbit_coupling_eV": 5.04, "spin_orbit_coupling_included": true, "bare_ionisation_energy_eV": 10.92, "bare_electron_affinity_eV": 4.48}, "fit": "2 cells of InF₃(0001) on 1 of YAlO₃(110), with [11-20] along [001], in 46.9 Å² and 154 atoms; the film is strained by +3.1% and +1.7% in the plane and −1.5% along its normal", "values": {"valence_offset_eV": -2.54, "conduction_offset_eV": -3.46, "work_of_separation_J_per_m2": 1.85, "shortest_distance_across_A": 1.82, "interface_dipole_eV": 0.6, "alignment": "staggered (type II), with the lower conduction edge in InF₃ and the higher valence edge in YAlO₃"}, "standard_errors": {}, "definitions": {"valence_offset_eV": "The film's valence edge less the substrate's.", "conduction_offset_eV": "The film's conduction edge less the substrate's.", "work_of_separation_J_per_m2": "The energy to part the interface into two relaxed slabs, with the film still strained.", "shortest_distance_across_A": "The shortest distance between an atom of the substrate and one of the film.", "interface_dipole_eV": "How far joining raises the film's levels against the substrate's, from where a common vacuum level puts them."}, "search": ["the learned potential PET-MAD, with D3's dispersion, relaxed 64 placings of 2 pairs of endings, and has a work of separation of 1.91 J/m² for this one", "YAlO₃ ends, before relaxing and in one cell of its face, in O₂, YO at 0.4 Å, Al₂ at 1.2 Å, YO₂ at 2.0 Å (the cut goes through a plane of YO₅, and leaves it partly filled, with O₂)", "InF₃(0001) is made neutral by a partly filled outer plane, and ends, before relaxing and in 2 cells of its face, in In, F₆ at 1.2 Å, In₂ at 2.5 Å"], "other_endings": ["in the same DFT with YAlO₃ ending in YO, O₂ at 0.5 Å, Al₂ at 1.3 Å, YO₂ at 2.1 Å (the cut goes through a plane of Y₂O₄, and leaves it partly filled, with YO₂), which ranks 0.06 J/m² behind: valence offset −3.84 eV, conduction offset −4.76 eV, dipole −0.30 eV and work of separation 1.84 J/m², with a bare ionisation energy of 7.38 eV for YAlO₃ and F–Al nearest across (its joined cell's furthest atom, of F, moved 2.40 Å; less sure, for a rearranged joined cell, a rearranged bare slab and the start of a reaction or of mixing)"], "bonding": "shortest distance across 1.82 Å (F–Al, the film's atom first); contacts within 1.17 times their covalent radii and 0.7 Å of both atoms' shortest: F–Al 4.3 per nm² at 1.82–1.84 Å, In–O 8.5 per nm² at 2.10–2.25 Å, F–Y 8.5 per nm² at 2.17–2.71 Å", "structure": {"cell_A": [[5.168, 0.0, 0.0], [0.0, 9.073, 0.0], [0.0, 0.0, 51.2]], "symbols": "O O Y O Al Al O Y O O O O Y O Al Al O Y O O O O Y O Al Al O Y O O O O Y O Al Al O Y O O O O Y O Al Al O Y O O O O Y O Al Al O Y O O O O Y O Al Al O Y O O O O Y O Al Al O Y O O O O Y O Al Al O Y O O In F F F F F F In In F F F F F F In In F F F F F F In In F F F F F F In In F F F F F F In In F F F F F F In In F F F F F F In In F F F F F F In", "substrate_atoms": 90, "positions_from_the_learned_potential_A": [[2.15, 6.54, 6.67], [4.31, 8.33, 6.88], [0.05, 6.35, 6.88], [4.18, 4.31, 6.91], [0.05, 3.44, 7.98], [2.79, 7.78, 7.76], [1.38, 2.34, 8.23], [0.0, 0.43, 8.55], [0.61, 4.95, 8.75], [3.74, 6.67, 8.86], [1.11, 7.57, 8.83], [2.96, 0.23, 8.87], [2.78, 4.7, 8.79], [4.06, 2.68, 9.11], [2.51, 1.8, 9.79], [0.07, 6.34, 9.92], [1.03, 0.92, 10.56], [2.52, 8.02, 10.74], [2.13, 3.39, 10.73], [4.14, 5.14, 10.93], [1.53, 6.01, 11.01], [4.73, 7.77, 11.05], [5.09, 3.11, 11.2], [3.63, 1.17, 11.31], [5.16, 0.24, 12.01], [2.58, 4.79, 11.96], [1.52, 8.41, 12.72], [0.06, 6.43, 12.87], [0.43, 1.8, 13.0], [3.65, 3.61, 13.09], [1.07, 4.4, 13.1], [3.01, 6.21, 13.18], [2.64, 1.57, 13.32], [4.1, 8.67, 13.47], [2.58, 7.76, 14.17], [0.0, 3.23, 14.17], [1.07, 6.86, 14.87], [2.52, 4.88, 15.02], [2.15, 0.25, 15.16], [4.1, 2.06, 15.24], [1.52, 2.85, 15.25], [4.74, 4.65, 15.34], [5.11, 0.02, 15.47], [3.65, 7.11, 15.62], [0.0, 6.21, 16.32], [2.58, 1.67, 16.32], [1.52, 5.31, 17.02], [0.06, 3.33, 17.18], [0.43, 7.77, 17.31], [3.65, 0.5, 17.4], [1.07, 1.29, 17.4], [3.01, 3.1, 17.49], [2.64, 7.54, 17.62], [4.1, 5.56, 17.77], [2.58, 4.66, 18.48], [0.0, 0.12, 18.48], [1.07, 3.75, 19.18], [2.52, 1.78, 19.33], [2.15, 6.22, 19.46], [4.1, 8.02, 19.55], [1.52, 8.81, 19.55], [4.74, 1.55, 19.64], [5.11, 5.99, 19.78], [3.65, 4.01, 19.93], [0.01, 3.11, 20.67], [2.59, 7.64, 20.65], [1.56, 2.21, 21.33], [0.06, 0.24, 21.51], [0.45, 4.69, 21.56], [3.64, 6.44, 21.67], [1.06, 7.28, 21.69], [3.02, 9.07, 21.8], [2.65, 4.4, 21.96], [4.15, 2.47, 22.15], [2.63, 1.55, 22.87], [0.0, 6.08, 22.71], [1.11, 0.65, 23.49], [2.51, 7.75, 23.7], [2.14, 3.14, 23.81], [4.14, 4.9, 23.82], [1.51, 5.69, 23.8], [4.7, 7.53, 23.87], [5.11, 2.84, 24.3], [3.7, 0.84, 24.24], [0.03, 0.02, 24.78], [2.58, 4.6, 24.95], [1.18, 8.02, 25.64], [0.01, 6.07, 25.59], [1.21, 4.25, 26.11], [3.06, 6.22, 25.85], [0.1, 6.95, 43.63], [4.19, 8.89, 44.27], [1.87, 2.36, 44.48], [1.4, 8.41, 44.31], [1.21, 5.26, 44.33], [3.76, 5.88, 44.53], [4.43, 2.94, 44.42], [0.39, 1.2, 43.65], [2.85, 4.11, 43.74], [1.59, 0.52, 42.02], [4.26, 7.77, 41.98], [4.43, 1.97, 42.05], [4.18, 4.81, 42.22], [1.66, 3.56, 42.09], [1.56, 6.66, 42.12], [2.5, 8.09, 40.89], [5.13, 3.53, 40.84], [0.83, 2.1, 39.66], [3.43, 3.44, 39.65], [3.27, 0.52, 39.67], [3.41, 6.64, 39.66], [0.85, 7.98, 39.65], [0.68, 5.05, 39.67], [2.52, 2.02, 38.44], [5.1, 6.56, 38.44], [4.2, 1.94, 37.22], [1.6, 0.6, 37.23], [1.77, 3.52, 37.22], [1.61, 6.47, 37.22], [4.19, 5.13, 37.23], [4.35, 8.06, 37.22], [5.1, 0.51, 36.01], [2.52, 5.04, 36.01], [3.41, 3.61, 34.79], [0.85, 4.96, 34.79], [0.68, 2.03, 34.8], [0.83, 8.15, 34.79], [3.43, 0.42, 34.79], [3.27, 6.57, 34.8], [5.1, 3.53, 33.58], [2.52, 8.07, 33.58], [1.61, 3.45, 32.35], [4.19, 2.11, 32.37], [4.35, 5.04, 32.35], [4.2, 7.99, 32.35], [1.6, 6.64, 32.37], [1.77, 0.5, 32.35], [2.51, 2.03, 31.18], [5.11, 6.54, 31.19], [0.44, 4.96, 29.96], [2.78, 5.98, 28.7], [2.68, 3.27, 29.45], [3.38, 0.63, 29.92], [0.66, 1.68, 30.34], [0.22, 7.92, 29.74], [1.4, 4.31, 28.18], [5.02, 0.77, 28.69], [3.75, 3.65, 25.95], [5.13, 2.77, 28.15], [0.47, 6.3, 27.73], [1.73, 0.26, 28.06], [4.13, 8.59, 27.27], [0.34, 1.36, 25.94], [2.32, 7.5, 27.32]], "relaxed_positions_A": [[2.15, 6.54, 6.67], [4.31, 8.33, 6.88], [0.05, 6.35, 6.88], [4.18, 4.31, 6.91], [0.05, 3.44, 7.98], [2.79, 7.78, 7.76], [1.38, 2.34, 8.23], [0.0, 0.43, 8.55], [0.61, 4.95, 8.75], [3.74, 6.67, 8.86], [1.11, 7.57, 8.83], [2.96, 0.23, 8.87], [2.78, 4.7, 8.79], [4.06, 2.68, 9.11], [2.51, 1.8, 9.79], [0.07, 6.34, 9.92], [1.03, 0.92, 10.56], [2.52, 8.02, 10.74], [2.13, 3.39, 10.73], [4.14, 5.14, 10.93], [1.53, 6.01, 11.01], [4.73, 7.77, 11.05], [5.09, 3.11, 11.2], [3.63, 1.17, 11.31], [5.16, 0.24, 12.01], [2.58, 4.79, 11.96], [1.52, 8.41, 12.72], [0.06, 6.43, 12.87], [0.43, 1.8, 13.0], [3.65, 3.61, 13.09], [1.07, 4.4, 13.1], [3.01, 6.21, 13.18], [2.64, 1.57, 13.32], [4.1, 8.67, 13.47], [2.58, 7.76, 14.17], [0.0, 3.23, 14.17], [1.07, 6.86, 14.87], [2.52, 4.88, 15.02], [2.15, 0.25, 15.16], [4.1, 2.06, 15.24], [1.52, 2.85, 15.25], [4.74, 4.65, 15.34], [5.11, 0.02, 15.47], [3.65, 7.11, 15.62], [0.0, 6.21, 16.32], [2.58, 1.67, 16.32], [1.52, 5.31, 17.02], [0.06, 3.33, 17.18], [0.43, 7.77, 17.31], [3.65, 0.5, 17.4], [1.07, 1.29, 17.4], [3.01, 3.1, 17.49], [2.64, 7.54, 17.62], [4.1, 5.56, 17.77], [2.58, 4.66, 18.48], [0.0, 0.12, 18.48], [1.07, 3.75, 19.18], [2.52, 1.78, 19.33], [2.15, 6.22, 19.46], [4.1, 8.02, 19.55], [1.52, 8.81, 19.55], [4.74, 1.55, 19.64], [5.11, 5.99, 19.78], [3.65, 4.01, 19.93], [0.0, 3.11, 20.65], [2.58, 7.65, 20.63], [1.53, 2.19, 21.32], [0.05, 0.26, 21.47], [0.42, 4.68, 21.6], [3.63, 6.46, 21.72], [1.03, 7.29, 21.73], [3.01, 9.07, 21.77], [2.63, 4.4, 21.92], [4.14, 2.47, 22.13], [2.62, 1.54, 22.83], [-0.01, 6.07, 22.76], [1.1, 0.61, 23.51], [2.48, 7.78, 23.62], [2.09, 3.1, 23.7], [4.08, 4.87, 23.93], [1.53, 5.72, 23.83], [4.63, 7.44, 24.02], [5.06, 2.78, 24.27], [3.73, 0.81, 24.19], [0.03, -0.08, 24.83], [2.5, 4.47, 24.88], [1.35, 7.92, 25.64], [-0.05, 6.04, 25.71], [1.01, 4.13, 25.85], [3.01, 5.73, 26.51], [0.35, 6.88, 43.07], [4.44, 8.81, 43.7], [2.12, 2.29, 43.92], [1.65, 8.33, 43.75], [1.46, 5.18, 43.77], [4.01, 5.8, 43.97], [4.68, 2.86, 43.86], [0.65, 1.12, 43.09], [3.1, 4.03, 43.18], [1.84, 0.45, 41.46], [4.51, 7.7, 41.41], [4.68, 1.89, 41.49], [4.44, 4.73, 41.66], [1.91, 3.48, 41.53], [1.81, 6.58, 41.56], [2.75, 8.01, 40.33], [5.38, 3.46, 40.28], [1.08, 2.02, 39.1], [3.68, 3.37, 39.09], [3.52, 0.44, 39.11], [3.67, 6.56, 39.1], [1.1, 7.9, 39.09], [0.94, 4.98, 39.11], [2.77, 1.94, 37.88], [5.35, 6.48, 37.88], [4.45, 1.86, 36.66], [1.86, 0.52, 36.67], [2.02, 3.45, 36.66], [1.86, 6.4, 36.66], [4.44, 5.05, 36.67], [4.6, 7.98, 36.66], [5.35, 0.43, 35.45], [2.77, 4.96, 35.45], [3.67, 3.54, 34.23], [1.1, 4.88, 34.22], [0.94, 1.95, 34.24], [1.08, 8.07, 34.23], [3.68, 0.34, 34.22], [3.52, 6.49, 34.24], [5.35, 3.46, 33.01], [2.77, 7.99, 33.01], [1.86, 3.37, 31.79], [4.44, 2.03, 31.8], [4.6, 4.96, 31.79], [4.45, 7.91, 31.79], [1.86, 6.57, 31.8], [2.02, 0.42, 31.79], [2.78, 1.93, 30.63], [5.31, 6.49, 30.51], [1.24, 4.92, 29.69], [3.6, 6.72, 29.18], [3.13, 3.17, 28.98], [3.77, 0.49, 29.43], [0.92, 1.6, 29.89], [0.99, 8.04, 29.22], [1.88, 4.24, 27.76], [5.31, 0.88, 28.14], [3.48, 3.31, 25.91], [5.42, 2.93, 27.97], [0.69, 6.14, 27.74], [2.12, 0.58, 27.59], [4.31, 8.35, 26.87], [0.28, 1.3, 25.98], [2.41, 7.55, 27.51]], "largest_force_eV_per_A": 0.042}, "notes_on_the_results": {"warnings": ["YAlO₃'s bare levels, and so the dipole, are those of its partly filled plane, and may be far from a real surface's. So may the line-up, where the crystals hardly bond.", "InF₃'s bare levels, and so the dipole, are those of its partly filled plane, and may be far from a real surface's. So may the line-up, where the crystals hardly bond.", "The joined cell has rearranged, moving an atom of F in InF₃ by 2.1 Å, and another search could end elsewhere.", "Alone, the slab of InF₃ has rearranged, moving an atom of In by 2.2 Å, much as in the joined cell. Its bare levels are that slab's, and the work is measured against it.", "The calculated cell of InF₃ differs in shape from its measured one by over 5%, so the fit and the strains may not be the real crystal's."]}, "run_times": ["structure search with the learned potential PET-MAD and D3 (154 atoms): 721 s on 16 vCPUs (AMD EPYC).", "r²SCAN+rVV10 potentials and edges of a bulk crystal in our DFT code, 2 runs (8 to 20 atoms): 10 to 11 s each on 16 vCPUs (AMD EPYC).", "HSE06 band edges of a bulk crystal in our DFT code, 2 runs (8 to 20 atoms): 8 s each on 16 vCPUs (AMD EPYC, Intel Xeon).", "r²SCAN+rVV10 relaxation of a slab in our DFT code, 5 runs (64 to 154 atoms): 37 to 997 s each on 16 vCPUs (AMD EPYC, Intel Xeon).", "r²SCAN+rVV10 single point of a slab in our DFT code, 5 runs (64 to 154 atoms): 31 to 222 s each on 16 vCPUs (AMD EPYC, Intel Xeon)."]}